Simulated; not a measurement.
{"material": "amorphous SiO₂/largely crystalline HfO₂ with an oxide layer of 75% Th and 25% Mo", "family": "dipole layers between amorphous silica and largely crystalline hafnia", "design": {"dopant": "Mo", "codopant": "Th", "share": 75}, "added_cations_1e14_per_cm2": {"Mo": 1.81, "Th": 5.44}, "method": "Learned potentials made this structure. NEP89 quenched the two films, and PET-MAD relaxed them, and then, with every mass set to 25 u, melted the middle of the stack at 5000 K, held it at 3200 K for 4.5 ps, cooled it to 1400 K in 9 ps and then to 100 K, and relaxed it. r²SCAN at 500 eV (PAW, Γ point, dipole correction) then relaxed it for up to 12 steps, towards 0.12 eV/Å. Atoms tagged 0 stayed where the potentials put them, and those tagged 2 moved as one body. The undoped stacks' and crystalline oxides' values were calculated beforehand in the DFT code, with the same PAW files. A threshold shift is the vacuum step of a blank, which is the same stack with a layer of HfO₂, less this stack's.", "check_against_measurements": "This method missed its check: for six elements, differences between mean shifts were 0.32 V off, where 0.25 was allowed and predicting no change gives 0.44. That supports a large change's direction, and not its size. The other quantities are unchecked. No measured shift was compared for Mo. No measured shift was compared for Th.", "limits": "There is no silicon channel, gate metal or fixed charge, and the layer was put at the interface by hand. The potentials have no explicit long-range electrostatics. PET-MAD's energies favour large dipoles more than r²SCAN's do, so it probably exaggerates differences between layers. The slab's free faces can set its gap. The melt's height is fixed by an assumed volume for each oxide, which the added thickness mostly repeats.", "note": "This is one small glass. Its step scatters from glass to glass by 0.6 to 1.2 V, depending on the layer, so only the mean of many is a prediction. A state's shares are as the DFT code divides it among the atoms, and another division would give other shares.", "zero_of_the_shifts": "The blank only adds HfO₂ to HfO₂, which should shift nothing, yet its vacuum step lies 0.26 ± 0.05 V from that of the stack with no layer, for an unknown cause. So the zero of these shifts is unsure by about that much, and those from the blank were mostly more negative than the measured ones.", "threshold_shift_of_all_cells_V": {"mean": -0.302, "standard_error": 0.068, "cells": 125, "mean_from_the_stack_with_no_layer": -0.033}, "r2SCAN": {"vacuum_step_hafnia_less_silica_eV": -0.997, "slab_gap_eV": 1.989, "highest_filled_state_shares": {"Si": 0.0, "O": 0.95, "Hf": 0.05, "Th": 0.0, "Mo": 0.0}, "lowest_empty_state_shares": {"Si": 0.01, "O": 0.38, "Hf": 0.01, "Th": 0.01, "Mo": 0.59}, "threshold_shift_V": -1.095, "largest_force_left_eV_per_angstrom": 0.076, "dopants": {"Mo": {"effective_coordination_number": 4.53, "oxygen_bond_angstrom": 1.828, "share_of_its_oxygens_on_Si": 0.2, "share_of_its_oxygens_on_Hf": 0.3}, "Th": {"effective_coordination_number": 5.87, "oxygen_bond_angstrom": 2.339, "share_of_its_oxygens_on_Si": 0.25, "share_of_its_oxygens_on_Hf": 0.5}}, "Si_O_Si_bridges": 44, "oxygens_on_one_Si": 8, "O_O_bonds": 0}, "structure_from_the_learned_potentials": {"cell_angstrom": [10.5, 10.5, 30.0], "elements": "Si O Si Si Si O O O O Si O O Si O O O O O Si O O Si O O Si Si O Si O Si O O O O Si O O Si O Si O O O Si Si O Si Si Si O Si O O O Si O O O O O O O O Si O O O O O Si O O O Hf Hf Hf Hf Hf Hf O Hf O Hf O O O O O Hf Hf O O O O Hf O O O Hf O O O O O Hf O O O O Hf Hf Hf Hf O O O O O O O O Hf O Hf O O O Hf O O O O Hf O O O O Hf O Hf O O Hf O O Th O O O O O O Mo Th O Mo O O O Th O Th O O Th Th O O O O", "tags": "11110110001110111110001100100110001001000111100100111100011001000011011112122121111121212221122221111212121121221211221111211221112211222222122211111111111111111111111111", "positions_angstrom": [[6.706, 1.209, 13.423], [5.126, 1.403, 13.005], [7.078, 7.49, 11.973], [2.437, 7.47, 9.479], [8.864, 7.868, 6.331], [0.143, 2.391, 12.066], [1.768, 6.468, 10.524], [5.533, 2.681, 6.669], [7.373, 4.471, 6.029], [2.384, 2.802, 8.884], [6.043, 7.899, 15.018], [9.381, 4.069, 10.196], [6.075, 4.611, 11.46], [10.433, 10.126, 8.56], [5.061, 10.274, 10.504], [8.604, 1.368, 9.703], [7.961, 7.982, 10.671], [3.332, 1.728, 9.678], [7.416, 7.483, 9.205], [9.747, 3.645, 5.38], [7.304, 3.575, 8.473], [9.928, 2.061, 5.76], [6.837, 5.9, 12.08], [7.516, 1.12, 12.022], [4.35, 5.27, 8.789], [6.373, 3.944, 7.179], [3.275, 8.608, 10.313], [0.784, 9.171, 7.548], [3.167, 4.187, 8.67], [1.487, 6.196, 12.116], [0.534, 4.889, 11.979], [6.188, 0.344, 5.65], [8.029, 0.079, 7.495], [1.421, 7.861, 8.233], [0.197, 3.637, 11.016], [2.064, 2.247, 7.421], [4.922, 0.519, 8.003], [4.224, 2.755, 13.12], [10.311, 8.581, 6.41], [8.949, 4.845, 6.162], [3.718, 6.763, 8.868], [7.051, 6.324, 19.036], [9.814, 9.992, 13.278], [8.485, 4.584, 8.99], [4.759, 0.996, 9.523], [1.906, 10.106, 6.864], [2.13, 1.106, 6.288], [7.392, 1.978, 10.647], [5.07, 1.144, 6.502], [5.334, 5.141, 7.52], [4.923, 8.688, 10.422], [5.575, 8.126, 11.811], [5.968, 1.958, 9.894], [7.617, 5.888, 9.357], [7.746, 10.481, 5.89], [3.649, 1.097, 5.704], [9.071, 6.394, 5.656], [5.164, 5.0, 10.177], [5.057, 4.027, 12.58], [9.815, 1.931, 7.389], [0.899, 1.515, 5.289], [0.064, 1.394, 17.932], [9.45, 4.824, 7.718], [9.256, 0.728, 8.328], [8.181, 7.773, 7.816], [7.981, 8.925, 5.45], [2.66, 5.787, 13.171], [7.247, 3.515, 11.22], [8.751, 1.072, 5.172], [1.33, 2.154, 13.174], [5.884, 8.063, 9.218], [1.147, 3.14, 9.814], [7.113, 10.279, 14.2], [6.951, 9.098, 24.398], [4.986, 2.12, 19.279], [8.701, 6.514, 23.299], [5.198, 1.262, 23.297], [3.428, 5.061, 20.626], [5.199, 6.512, 23.3], [3.94, 2.986, 14.711], [5.043, 7.641, 19.507], [8.205, 2.898, 17.155], [10.265, 4.963, 20.504], [3.408, 6.29, 19.079], [1.698, 10.393, 24.768], [5.216, 10.289, 16.545], [10.454, 5.105, 22.82], [1.158, 8.006, 17.629], [10.45, 9.101, 24.399], [1.699, 6.512, 23.304], [10.446, 10.355, 22.815], [9.006, 8.247, 17.605], [3.81, 9.783, 14.667], [3.448, 10.35, 22.813], [10.45, 3.848, 24.401], [6.951, 2.375, 23.009], [1.697, 2.699, 24.824], [3.458, 1.053, 18.494], [10.131, 6.728, 16.849], [1.227, 10.07, 19.164], [6.72, 8.656, 20.208], [8.701, 7.95, 24.826], [10.038, 6.22, 18.926], [5.199, 10.391, 24.77], [7.094, 0.116, 20.62], [10.451, 7.631, 23.009], [2.175, 2.896, 17.11], [5.034, 5.332, 16.122], [8.698, 10.391, 24.774], [1.804, 7.854, 19.512], [8.701, 1.263, 23.299], [3.45, 9.098, 24.397], [10.411, 10.357, 20.745], [1.699, 7.952, 24.828], [6.626, 0.931, 18.874], [3.509, 8.692, 20.045], [6.952, 10.348, 22.813], [3.449, 7.624, 23.012], [1.339, 1.302, 21.064], [8.765, 1.04, 21.251], [1.476, 10.262, 16.126], [7.059, 5.072, 20.696], [10.449, 2.383, 23.006], [1.734, 1.928, 19.182], [8.646, 6.423, 21.173], [6.951, 7.625, 23.01], [8.697, 5.141, 24.771], [0.057, 9.869, 17.465], [5.793, 4.008, 19.511], [1.678, 6.087, 21.015], [5.2, 2.699, 24.823], [3.446, 5.098, 22.817], [8.638, 7.814, 19.544], [5.429, 1.235, 21.095], [6.947, 5.099, 22.815], [3.449, 2.376, 23.01], [5.198, 5.14, 24.773], [3.448, 3.847, 24.401], [8.701, 2.699, 24.826], [1.697, 1.264, 23.295], [8.871, 9.891, 19.447], [5.2, 7.95, 24.824], [6.95, 3.847, 24.399], [1.699, 5.142, 24.78], [3.202, 7.503, 15.484], [3.384, 1.254, 16.166], [0.044, 8.306, 20.51], [8.592, 3.91, 20.451], [5.373, 2.542, 17.217], [7.055, 2.236, 14.607], [9.031, 10.315, 15.956], [0.899, 7.582, 12.678], [4.714, 8.541, 15.828], [6.709, 4.634, 17.221], [0.97, 2.877, 14.602], [8.758, 9.247, 14.342], [5.15, 6.19, 21.114], [8.809, 5.315, 16.45], [10.008, 8.065, 15.159], [10.458, 3.339, 16.648], [2.734, 2.731, 12.483], [7.14, 1.038, 16.611], [0.666, 3.708, 19.278], [7.958, 7.953, 13.253], [3.052, 5.095, 15.25], [1.71, 9.035, 14.128], [1.695, 0.609, 13.452], [1.064, 5.395, 16.296], [5.02, 7.984, 17.561], [3.271, 3.191, 20.027]]}, "structure_after_r2SCAN": {"cell_angstrom": [10.5, 10.5, 30.0], "elements": "Si O Si Si Si O O O O Si O O Si O O O O O Si O O Si O O Si Si O Si O Si O O O O Si O O Si O Si O O O Si Si O Si Si Si O Si O O O Si O O O O O O O O Si O O O O O Si O O O Hf Hf Hf Hf Hf Hf O Hf O Hf O O O O O Hf Hf O O O O Hf O O O Hf O O O O O Hf O O O O Hf Hf Hf Hf O O O O O O O O Hf O Hf O O O Hf O O O O Hf O O O O Hf O Hf O O Hf O O Th O O O O O O Mo Th O Mo O O O Th O Th O O Th Th O O O O", "tags": "11110110001110111110001100100110001001000111100100111100011001000011011112122121111121212221122221111212121121221211221111211221112211222222122211111111111111111111111111", "positions_angstrom": [[6.469, 1.183, 13.411], [4.891, 1.401, 13.005], [6.962, 7.432, 11.964], [2.433, 7.477, 9.464], [8.864, 7.868, 6.331], [-0.004, 2.385, 12.005], [1.757, 6.51, 10.526], [5.533, 2.681, 6.669], [7.373, 4.471, 6.029], [2.384, 2.802, 8.884], [5.588, 7.799, 14.97], [9.323, 4.05, 10.163], [6.016, 4.559, 11.468], [10.433, 10.126, 8.56], [5.064, 10.285, 10.507], [8.578, 1.342, 9.717], [7.889, 7.949, 10.7], [3.318, 1.722, 9.68], [7.394, 7.495, 9.199], [9.747, 3.645, 5.38], [7.304, 3.575, 8.473], [9.928, 2.061, 5.76], [6.764, 5.846, 12.102], [7.339, 1.097, 12.036], [4.35, 5.27, 8.789], [6.373, 3.944, 7.179], [3.252, 8.667, 10.225], [0.784, 9.171, 7.548], [3.167, 4.187, 8.67], [1.39, 6.194, 12.087], [0.462, 4.883, 11.896], [6.188, 0.344, 5.65], [8.029, 0.079, 7.495], [1.421, 7.861, 8.233], [0.138, 3.622, 10.957], [2.064, 2.247, 7.421], [4.922, 0.519, 8.003], [4.029, 2.789, 13.108], [10.311, 8.581, 6.41], [8.949, 4.845, 6.162], [3.718, 6.763, 8.868], [6.463, 6.307, 18.967], [9.551, 10.011, 13.255], [8.458, 4.603, 8.969], [4.75, 1.002, 9.521], [1.906, 10.106, 6.864], [2.13, 1.106, 6.288], [7.353, 1.962, 10.657], [5.07, 1.144, 6.502], [5.334, 5.141, 7.52], [4.895, 8.704, 10.368], [5.465, 8.058, 11.75], [5.946, 1.983, 9.866], [7.586, 5.899, 9.332], [7.746, 10.481, 5.89], [3.649, 1.097, 5.704], [9.071, 6.394, 5.656], [5.161, 4.985, 10.163], [4.949, 3.978, 12.536], [9.815, 1.931, 7.389], [0.899, 1.515, 5.289], [-0.405, 1.401, 17.878], [9.45, 4.824, 7.718], [9.256, 0.728, 8.328], [8.181, 7.773, 7.816], [7.981, 8.925, 5.45], [2.538, 5.79, 13.147], [7.218, 3.492, 11.247], [8.751, 1.072, 5.172], [1.146, 2.284, 13.168], [5.877, 8.109, 9.166], [1.111, 3.121, 9.777], [6.8, 10.208, 14.137], [6.281, 9.092, 24.362], [4.447, 2.114, 19.242], [8.031, 6.508, 23.263], [4.529, 1.256, 23.26], [2.735, 5.071, 20.597], [4.529, 6.506, 23.264], [3.667, 3.039, 14.676], [4.434, 7.597, 19.447], [7.76, 2.862, 17.19], [9.656, 4.976, 20.494], [2.747, 6.305, 19.06], [1.028, 10.387, 24.731], [4.82, 10.278, 16.419], [9.784, 5.099, 22.784], [0.646, 7.974, 17.658], [9.78, 9.095, 24.363], [1.029, 6.506, 23.267], [9.777, 10.349, 22.778], [8.497, 8.292, 17.548], [3.456, 9.726, 14.539], [2.778, 10.344, 22.776], [9.78, 3.842, 24.364], [6.281, 2.369, 22.972], [1.028, 2.693, 24.788], [2.917, 1.063, 18.431], [9.609, 6.712, 16.867], [0.655, 10.055, 19.17], [6.08, 8.602, 20.177], [8.031, 7.944, 24.79], [9.425, 6.213, 18.898], [4.529, 10.385, 24.733], [6.447, 0.06, 20.616], [9.781, 7.625, 22.972], [1.659, 2.894, 17.017], [4.46, 5.336, 16.266], [8.028, 10.385, 24.737], [1.219, 7.9, 19.552], [8.031, 1.257, 23.262], [2.78, 9.092, 24.361], [9.753, 10.375, 20.706], [1.03, 7.946, 24.791], [6.033, 0.873, 18.859], [2.962, 8.695, 20.037], [6.282, 10.342, 22.777], [2.779, 7.618, 22.975], [0.705, 1.312, 21.029], [8.098, 1.041, 21.224], [1.161, 10.218, 16.144], [6.452, 5.074, 20.66], [9.78, 2.377, 22.97], [1.207, 1.934, 19.17], [8.001, 6.446, 21.134], [6.281, 7.619, 22.973], [8.027, 5.135, 24.734], [-0.327, 9.852, 17.373], [5.336, 3.948, 19.408], [1.028, 6.149, 21.024], [4.53, 2.693, 24.787], [2.776, 5.092, 22.781], [8.025, 7.819, 19.484], [4.798, 1.234, 21.057], [6.278, 5.093, 22.779], [2.779, 2.37, 22.973], [4.528, 5.134, 24.737], [2.779, 3.841, 24.364], [8.031, 2.693, 24.79], [1.027, 1.258, 23.259], [8.186, 9.874, 19.466], [4.53, 7.944, 24.787], [6.28, 3.841, 24.362], [1.03, 5.136, 24.743], [2.698, 7.515, 15.442], [2.987, 1.276, 16.102], [-0.598, 8.336, 20.488], [8.002, 3.928, 20.451], [4.919, 2.47, 17.146], [6.834, 2.161, 14.628], [8.707, 10.411, 15.885], [0.683, 7.53, 12.647], [4.27, 8.497, 15.759], [6.223, 4.589, 17.191], [0.728, 3.192, 14.466], [8.466, 9.281, 14.322], [4.497, 6.119, 21.054], [8.314, 5.296, 16.395], [9.702, 8.135, 15.189], [9.966, 3.325, 16.517], [2.556, 2.763, 12.42], [6.73, 0.973, 16.692], [0.2, 3.749, 19.373], [7.746, 7.909, 13.3], [2.555, 5.084, 15.278], [1.361, 9.063, 14.087], [1.459, 0.796, 13.685], [0.532, 5.376, 16.335], [4.491, 8.024, 17.518], [2.761, 3.201, 19.976]]}, "run_times": ["melt and quench of 2 cells with the learned potential PET-MAD, 64 runs (170 atoms): 2,316 to 6,025 s each on 4 vCPUs (AMD EPYC, Intel Xeon).", "r²SCAN relaxation, 127 runs (170 atoms): 137 to 1,621 s each on 16 vCPUs (AMD EPYC, Intel Xeon).", "HSE06 single point, 4 runs (170 atoms): 528 to 2,302 s each on 16 vCPUs (AMD EPYC, Intel Xeon)."]}